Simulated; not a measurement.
{"formula": "Rh3PdSn2", "space_group": "Cmmm", "property": "electric field gradients and quadrupole couplings", "method": {"name": "r²SCAN", "program": "our DFT code", "known_error": "In our tests on 74 crystals, 83 quadrupole couplings of various elements lay typically 10% from the measured ones, and within 25% four times in five, though small ones can be far off."}, "notes": ["The gradients are for atoms at rest. Vzz is the tensor's principal value of largest size. A coupling is the size of eQVzz/h, for the isotope's tabulated quadrupole moment Q (Stone, IAEA, INDC(NDS)-0833, 2021). A site's number counts its element's sites in the structure's order.", "Spin–orbit coupling is left out, which can move the gradients at and beside Sn. In our tests it moved some heavy elements' by next to nothing, and Bi's in Bi₂Se₃ by over half.", "The gradient at Pd is what is left of large parts that cancel. In our repeats of gradients over 0.3 × 10²¹ V/m² that passed our other checks, our DFT code's and VASP's sizes differed by over a quarter at 3 of 36 sites of Pd and 12 of 55 of Pt."], "caution": "Some of these results are doubtful; see the notes after them.", "values": {"sites": {"Rh1": {"Vzz_1e21_V_per_m2": -6.74, "asymmetry": 0.25}, "Rh2": {"Vzz_1e21_V_per_m2": -4.27, "asymmetry": 0.8}, "Pd": {"Vzz_1e21_V_per_m2": 2.54, "asymmetry": 0.74, "Vzz_axis": "along a", "isotope": "105Pd", "quadrupole_coupling_size_MHz": 40.5, "highest_NQR_line_MHz": 11.2}, "Sn": {"Vzz_1e21_V_per_m2": -4.24, "asymmetry": 0.02}}}, "structure": {"cell": {"a": 4.153, "b": 12.545, "c": 3.652}, "sites": [["Rh", "2a", 0, 0, 0], ["Rh", "4i", 0, 0.3277, 0], ["Pd", "2c", 0.5, 0, 0.5], ["Sn", "4j", 0, 0.1561, 0.5]], "relaxed_in": "r²SCAN", "starting_structure": "a calculated one from the Alexandria database"}, "ground_state": {"method": "r²SCAN", "program": "our DFT code", "energy_above_hull_meV_per_atom": 81, "magnetic_order": "none"}, "notes_on_the_results": {"notes": ["By Löwdin's projections, Pd's d orbitals hold 9.30 electrons, and dxy + dx²−y² − (dxz + dyz)/2 − dz² is +0.06, with z along the axis of Vzz. These counts move charge from anions to cations, so they compare only between sites with like neighbours, and to about 0.03 electron. A positive imbalance makes Vzz more positive, but uneven p orbitals, which aren't counted, often outweigh it.", "At Rh1, Rh2 and Sn, a coarser mesh of k-points may change the gradient by up to a quarter, or by 0.04 × 10²¹ V/m² where it is small.", "Where the asymmetry is near 1, Vzz's sign and axis say little.", "The remaining notes are on the crystal's structure and ground state.", "Another structure of this formula, one from Alexandria in space group Pmc2_1, lies 81 meV per atom below the crystal."]}, "run_times": {"this_property": ["Our DFT code, r²SCAN single point with electric field gradients (6 atoms, 4,200 k-points): 28 s on 16 vCPUs (Intel Xeon).", "Our DFT code, r²SCAN single point with electric field gradients (6 atoms, 1,800 k-points): 48 s on 4 vCPUs (Intel Xeon).", "Our DFT code, r²SCAN single point (6 atoms, 864 k-points): 38 s on 4 vCPUs (Intel Xeon).", "Together these used 13 vCPU-minutes."]}}